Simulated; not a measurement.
{"property": "the formation energy and dipole of a step, from a vicinal face", "crystal": "fcc Al", "terrace": "(100)", "step": "the step along [011]", "vicinal_face": "(5 -1 1)", "PBEsol_sizes_ang": {"terraces' width": 7.1, "step's period": 2.84, "step's height": 2.01}, "series": ["The step along [011] on Al(100), by the terraces' width", "The step along [011] between (100) terraces, on the (5 -1 1) faces of fcc crystals, by the crystal"], "method": "Plane-wave PAW DFT in VASP 6.6.1, in r²SCAN+rVV10, PBEsol, RPBE and LDA, with the dataset Al (made for PBE), a cutoff of 400 eV and 0.6 eV of first-order Methfessel–Paxton smearing, from which the energies are extrapolated to none. In rVV10, b is 11.95. PBEsol relaxed the atoms, keeping their symmetry, until no force passed 0.009 eV/Å, with rough real-space projectors and 120 k-points in the whole zone. Each method's energy is a single point on that structure, stretched to the method's own bulk lattice, on 363 k-points in PBEsol and as dense a mesh in the others. Each slab's energy includes a small correction for the truncation of its Ewald sum. The runs have no spin. There is no spin–orbit, zero-point or thermal term. No reconstruction was tried, though some real faces and edges have one.", "definitions": "A vicinal face is a regular staircase of terraces and steps, each one layer high. The step's energy is the face's energy less that of its terraces, for each period or length of step, so it includes the steps' interaction at this spacing. The terraces' part is read from a straight line through the energies of relaxed flat slabs of 7 to 19 layers, whose single points have 1600 k-points, at as many Al atoms for the area projected on the terrace. That fit, and the mean that gives the terrace's work function, weight the thicker slabs more. The dipole is the fall in the work function from the flat terrace's, times the face's area for each period of step and the vacuum's permittivity, and is positive with its positive end outward. Each slab was cut from the bulk crystal with a centre of inversion, so that its two faces are alike, and no atom is held. Lengths are in Å, and atoms are listed from the outermost in. Neighbours are those within 3.41 Å as cut. An atom's move and the mean change in its distances to them are from the slab as cut.", "known_errors": "This method missed our check against 13 measured step energies, some of which are free energies at high temperature. r²SCAN+rVV10's median error was 17% (PBEsol 11%, LDA 14%, RPBE 41%), within our mark of 20%, but only 61% of clearly different pairs came in the right order, where we asked for 80%. Its eight values on Cu, Ag, Pt and Pb were all within 20%, and two on TiN(100) within 31%. On Nb(110) it was five times the measured value, whose surface probably held oxygen. Its dipoles were 28% under the measured one on Cu(111), and 76% under on Pt(111). In PBEsol tests, steps' energies on Cu(111), Cu(100), Ru(0001), Mo(110) and Ir(111) stayed within ±1.5% in slabs 16 to 24 Å thick. Al's were up to 17% higher at 18 Å than at 24 Å with a denser k-mesh and wider smearing, and their dipoles were up to 3.5 times as large, or of the other sign. From 24 to 36 Å, four of Al's then stayed within ±3%, though their dipoles still moved by 10 to 28%. One on Ir(110) varied by ±9% from 18 to 30 Å, one on Pb(100) by ±10% from 18 to 24 Å, and one on Pb(111) by ±13% from 18 to 36 Å. On wide terraces of Cu and Ag, a k-mesh 1.7 times as dense each way moved them by 1 to 3%. Relaxing in each method moved those on Cu, Ru, Mo and TiN(100) by at most 0.5%. None of 13 steps found a lower structure when shaken in a cell twice as long.", "step_energy_meV_per_period": {"r²SCAN+rVV10": 130, "PBEsol": 123, "RPBE": 90, "LDA": 121}, "step_energy_meV_per_ang": {"r²SCAN+rVV10": 46.1, "PBEsol": 43.3, "RPBE": 31.5, "LDA": 42.8}, "changes_in_PBEsol's_energy_per_period_in_numerical_checks": {"a slab about 18 Å thick in place of 24": "-2 meV (2%)", "a k-mesh about 1.25 times as coarse each way": "-1 meV (1%)", "the two flat slabs of the nearest thicknesses in place of the line through all": "+0 meV (0%)"}, "vicinal_face's_surface_energy_J_per_m2": {"r²SCAN+rVV10": 1.302, "PBEsol": 1.152, "RPBE": 0.905, "LDA": 1.155}, "vicinal_face's_work_function_eV": {"PBEsol": 4.28, "RPBE": 4.17, "LDA": 4.39}, "left_out": "That work function and the dipole aren't given in r²SCAN+rVV10, where the runs met their tolerance on the energy before the densities had settled enough for those.", "change_in_PBEsol's_dipole_on_the_thinner_slab": "+0.008 debye", "in_PBEsol": {"missing_neighbours_per_period_beyond_the_terraces'": 1.0, "estimate_from_the_terrace's_energy_and_square_roots_of_neighbour_counts_meV_per_period": 145, "fall_in_the_step's_energy_by_relaxation_meV_per_period": 24, "slab": {"face": "(5 -1 1)", "atoms": {"Al": 30}, "thickness_in_the_terrace's_layers": 12.0, "cell_ang": [[2.84, 0.0, 0.0], [1.42, 7.378, 0.0], [0.0, 0.0, 34.4]], "upper_face's_atoms_that_lack_neighbours": ["Al at 1.42 2.65 28.37; 7 neighbours; moved by +0.00 -0.08 -0.04; bonds -0.9%", "Al at 1.42 -0.03 27.66; 8 neighbours; moved by +0.00 -0.03 +0.03; bonds -0.2%", "Al at 2.84 4.64 26.99; 10 neighbours; moved by +0.00 +0.00 +0.13; bonds +0.7%"]}}, "terrace's_surface_energy_J_per_m2": {"r²SCAN+rVV10": 1.249, "PBEsol": 1.099, "RPBE": 0.871, "LDA": 1.103}, "terrace's_work_function_eV": {"r²SCAN+rVV10": 4.4, "PBEsol": 4.31, "RPBE": 4.2, "LDA": 4.42}, "bulk_lattices_ang": {"r²SCAN+rVV10": {"a": 3.983}, "PBEsol": {"a": 4.016}, "RPBE": {"a": 4.061}, "LDA": {"a": 3.99}}, "doubts": ["Some of these results are doubtful; see the notes after them."], "notes_on_the_results": {"doubts": ["The thinner slab moves PBEsol's dipole of 0.020 debye by 0.008, so the dipoles are only rough."]}, "run_times": ["r²SCAN+rVV10 fit of a bulk lattice, in VASP (1 atoms): 88 s on 16 vCPUs (AMD EPYC).", "PBEsol fit of a bulk lattice, in VASP (1 atoms): 15 s on 16 vCPUs (AMD EPYC).", "RPBE fit of a bulk lattice, in VASP (1 atoms): 16 s on 16 vCPUs (Intel Xeon).", "LDA fit of a bulk lattice, in VASP (1 atoms): 16 s on 16 vCPUs (AMD EPYC).", "PBEsol relaxation of a slab, in VASP, 15 runs (7 to 30 atoms): 78 to 549 s each on 16 vCPUs (AMD EPYC, Intel Xeon).", "r²SCAN+rVV10 single point of a slab, in VASP, 18 runs (7 to 30 atoms): 159 to 1,488 s each on 16 vCPUs (AMD EPYC, Intel Xeon).", "PBEsol single point of a slab, in VASP, 16 runs (7 to 30 atoms): 75 to 534 s each on 16 vCPUs (AMD EPYC, Intel Xeon).", "RPBE single point of a slab, in VASP, 14 runs (7 to 30 atoms): 56 to 985 s each on 16 vCPUs (AMD EPYC, Intel Xeon).", "LDA single point of a slab, in VASP, 14 runs (7 to 30 atoms): 46 to 950 s each on 16 vCPUs (AMD EPYC, Intel Xeon)."]}